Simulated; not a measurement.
{"formula": "C24H38Cu4I6N4O4", "space_group": "P-1", "property": "orbital make-up of the electronic states", "method": {"name": "r²SCAN+rVV10, with Löwdin's projections of the states", "program": "our DFT code", "known_error": "In our tests on 61 crystals, our DFT code and VASP agreed within 0.05 eV on a centre and 1 point on a share nine times in ten, but another choice of orbitals often changes a share by 10 to 60% of itself, and typically moves a centre by 0.1 eV, or by 0.3 for an early metal's d and 0.7 for a metal's p."}, "notes": ["Our DFT code projects the states on free atoms' orbitals, made orthogonal by Löwdin's method, and our own script averages over energy, so counts and shares are approximate.", "A shell's centre is the mean energy of the middle 80% of its filled states, over all its element's atoms, and its marks are the means around their 10% and 90% points. Its count includes its share of the bonds, so a formally empty shell has one too.", "What a shell has below the lowest energy that is counted, as in the 2s bands of N, O and F, is left out, so its count can be short.", "Energies are from the valence-band top, and states are counted down to −12 eV. A shell may have gaps between its marks, so its centre is a mean and needn't be a level. Weight in a distant band can pull a mark far out, and the centre too.", "The shares of the highest filled and the lowest empty state are means over any states that are degenerate with them. Those within 0.3 eV can differ, since a flatter band nearby can outweigh that state.", "The rest of the states lies in shells that aren't named, such as most elements' outer s, or in no orbital, as between the atoms. Most metals' empty p shells aren't projected on, so their neighbours' counts and shares take in part of that weight.", "These states are calculated without spin–orbit coupling, which would split I 5p.", "The remaining notes are on the crystal's structure and ground state.", "r²SCAN binds monovalent Cu in halides too weakly against divalent Cu and the metal, by 0.3 to 0.5 eV for each Cu atom in our tests against measurement. So it makes the real CuCl, CuBr and CuI unstable, and halides with less Cu too stable.", "r²SCAN+rVV10 puts Cu's and Ag's filled d levels too high, so such a compound's gap is typically 0.6 to 1.1 eV too narrow, and can close."], "values": {"filled_shells": {"N 2p": {"electrons_per_atom": 2.8, "centre_eV": -6.96, "lower_mark_eV": -9.9, "upper_mark_eV": -3.8}, "H 1s": {"electrons_per_atom": 0.6, "centre_eV": -6.9, "lower_mark_eV": -9.9, "upper_mark_eV": -4.1}, "Cu 3d": {"electrons_per_atom": 9.8, "centre_eV": -1.42, "lower_mark_eV": -3.1, "upper_mark_eV": -0.5}, "C 2p": {"electrons_per_atom": 2.6, "centre_eV": -6.87, "lower_mark_eV": -9.7, "upper_mark_eV": -3.7}, "O 2p": {"electrons_per_atom": 4.2, "centre_eV": -5.39, "lower_mark_eV": -9.4, "upper_mark_eV": -2.7}, "I 5p": {"electrons_per_atom": 5.5, "centre_eV": -2.5, "lower_mark_eV": -4.2, "upper_mark_eV": -0.7}}, "shares_within_0.3_eV_of_the_valence_band_top_percent": {"Cu 3d": 59, "I 5p": 34, "N 2p": 2, "C 2p": 1, "the rest": 4}, "shares_within_0.3_eV_of_the_conduction_band_bottom_percent": {"C 2p": 65, "N 2p": 24, "Cu 3d": 2, "H 1s": 1, "I 5p": 1, "the rest": 5}, "shares_of_the_highest_filled_state_percent": {"Cu 3d": 60, "I 5p": 33, "N 2p": 3, "H 1s": 1, "C 2p": 1, "the rest": 4}, "shares_of_the_lowest_empty_state_percent": {"C 2p": 65, "N 2p": 24, "Cu 3d": 3, "I 5p": 2, "H 1s": 1, "the rest": 6}}, "structure": {"cell": {"a": 8.395, "b": 8.788, "c": 12.828, "alpha": 106.84, "beta": 91.91, "gamma": 96.63}, "sites": [["N", "2i", 0.053, 0.1937, 0.2414], ["N", "2i", 0.4223, 0.8301, 0.242], ["H", "2i", -0.0083, 1.0091, 0.703], ["H", "2i", 0.0183, 0.7787, 0.1313], ["H", "2i", 0.0179, 0.5454, 0.189], ["H", "2i", 0.0365, 0.4249, 0.3476], ["H", "2i", 0.047, 0.1478, 0.1575], ["H", "2i", 0.0946, 0.848, 0.6373], ["H", "2i", 0.1299, 0.6594, 0.7495], ["H", "2i", 0.1305, 0.4797, 0.9903], ["H", "2i", 0.1771, 0.2766, 0.8303], ["H", "2i", 0.2051, 0.4752, 0.2035], ["H", "2i", 0.2234, 0.2265, 0.3719], ["H", "2i", 0.266, 0.8983, 0.8152], ["H", "2i", 0.2628, 0.0796, 0.0665], ["H", "2i", 0.2753, 0.3697, 0.0284], ["H", "2i", 0.2848, 0.0604, 0.7583], ["H", "2i", 0.2921, 0.3063, 0.2668], ["H", "2i", 0.3493, 0.9956, 0.377], ["H", "2i", 0.382, 0.83, 0.9805], ["H", "2i", 0.482, 0.6765, 0.0977], ["Cu", "2i", 0.4066, 0.4687, 0.5729], ["Cu", "2i", 0.4763, 0.2875, 0.6715], ["C", "2i", 0.0007, 0.3568, 0.2629], ["C", "2i", 0.0589, 0.9166, 0.7163], ["C", "2i", 0.0756, 0.4379, 0.1839], ["C", "2i", 0.111, 0.2363, 0.892], ["C", "2i", 0.149, 0.3627, 0.0002], ["C", "2i", 0.2025, 0.9902, 0.7965], ["C", "2i", 0.224, 0.2038, 0.2839], ["C", "2i", 0.2942, 0.055, 0.2291], ["C", "2i", 0.3054, 0.0095, 0.1164], ["C", "2i", 0.3542, 0.9625, 0.2888], ["C", "2i", 0.372, 0.8714, 0.0679], ["C", "2i", 0.4286, 0.7852, 0.1328], ["O", "2i", 0.0468, 0.3247, 0.0782], ["O", "2i", 0.158, 0.0875, 0.898], ["I", "2i", 0.1831, 0.2172, 0.5762], ["I", "2i", 0.3266, 0.6763, 0.4859], ["I", "2i", 0.4335, 0.5751, 0.8034]], "relaxed_in": "r²SCAN+rVV10", "starting_structure": "a measured one from the Crystallography Open Database"}, "ground_state": {"method": "r²SCAN+rVV10", "program": "our DFT code", "energy_above_hull_meV_per_atom": 188, "magnetic_order": "none"}, "run_times": {"this_property": ["Our DFT code, r²SCAN+rVV10 single point with density of states (80 atoms, 3×3×3 k-mesh, 245-point k-mesh for the density of states): 6.9 min on 16 vCPUs (AMD EPYC)."]}}